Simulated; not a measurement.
{"formula": "HgZn2Te3", "space_group": "Cc", "property": "point defect", "of": {"defect": "Al on Zn's site", "site": ["Zn", "4a", 0.0018, 0.417, 0.0013]}, "method": {"name": "r²SCAN+rVV10 supercell at one k-point, searched from several starting structures in PBEsol, corrected for its size, and set against HSE06's band edges", "program": "VASP 6.6.1, with our DFT code for the band edges and the permittivity, and pydefect 0.10.1 for the correction"}, "notes": ["Charges from +1 to −1 were calculated, in a supercell of 48 atoms whose images lie 11.6 Å apart. There, at one mean-value k-point, away from Γ, VASP relaxed eleven defect structures with PBEsol, and then, with r²SCAN+rVV10, the best at each charge that the defect held. A relaxation stops, often at its first step in the second functional, once it is predicted to gain under 4 meV more in the first or 8 meV in the second, and that gain is counted. One that runs out of steps may have up to 50 meV left. The size correction (after Kumagai and Oba) uses a static permittivity of 13.3 to 13.6 by axis. Of two sites it is on the one that is lowest at a charge of +1, by 0.01 eV in PBEsol. Its other charges were started only there, and on another site its levels may differ.", "Only the nearest neighbours are listed, so longer bonds may be left out.", "The remaining notes are on the crystal's structure and ground state.", "Without spin–orbit coupling, a narrow gap in r²SCAN+rVV10 of a compound of Sb, Te, Hg or Tl can be too wide as well as too narrow.", "With spin–orbit coupling a gap in r²SCAN+rVV10 is usually too narrow, so it needn't be nearer the real one than the gap without."], "caution": "Some of these results are doubtful; see the notes after them.", "structure": {"cell": {"a": 7.609, "b": 13.22, "c": 7.603, "beta": 109.23}, "sites": [["Hg", "4a", 0, 0.0868, 0], ["Zn", "4a", 0.0021, 0.2538, 0.5027], ["Zn", "4a", 0.0018, 0.417, 0.0013], ["Te", "4a", 0.1088, 0.418, 0.3689], ["Te", "4a", 0.1344, 0.2604, 0.871], ["Te", "4a", 0.1372, 0.0925, 0.3911]], "relaxed_in": "r²SCAN+rVV10", "starting_structure": "a calculated one from the Alexandria database"}, "values": {"host_band_gap_eV": 1.44, "stable_charges": [1, 0], "transition_levels": [{"charges": "+1/0", "above_valence_band_eV": 1.43, "below_conduction_band_eV": 0.01, "kind": "shallow donor"}], "formation_energy_with_fermi_level_at_valence_band_top_eV": {"+1": -0.47, "0": 0.96}, "formation_energy_with_fermi_level_in_mid_gap_eV": 0.25, "growth_for_these_energies": {"favours_the_defect": "most", "chemical_potentials_from_elements_at_0_K_eV": {"Al": -0.95, "Zn": -0.75}, "in_equilibrium_with": ["elemental Hg", "solid HgTe from the Materials Project", "solid ZnTe from the Materials Project", "solid HgAl₂Te₄ from the Materials Project"]}}, "ground_state": {"method": "r²SCAN+rVV10", "program": "our DFT code", "energy_above_hull_meV_per_atom": 4, "magnetic_order": "none"}, "notes_on_the_results": {"notes": ["Aligned by the mean electrostatic potential, HSE06's valence-band top lies 0.23 eV below r²SCAN+rVV10's, and its conduction-band bottom 0.24 eV above r²SCAN+rVV10's, whose gap is 0.97 eV with the supercell's settings. These values leave out spin–orbit coupling, which narrows the ground state's gap by 0.26 eV. Unless it is said below, a deep level stays put while those edges move, so its depth changes by that edge's shift.", "The level (+1/0) is shallow: no deeper state of its electron was found by a search that began in PBEsol, and a hydrogen-like model with a calculated band mass of 0.095 free-electron masses binds it by under 0.01 eV.", "At a charge of +1, it has 4 Te at 2.63 to 2.66 Å, where Zn had 4 Te at 2.64 Å.", "These energies put the crystal 4 meV per atom above its competing phases of other formulas, which is within the functional's error, so it is taken as level with them, which narrows the chemical potentials' range or fixes them.", "At a charge of −1 the extra electrons spread widely from each of the search's usual starting structures that settled in PBEsol, whose conduction band lies too low. So four distorted starting structures were relaxed again at a k-point where that band lies 0.16 eV higher. None gave a settled structure with those electrons localised in the gap. A DX centre isn't ruled out.", "With the Fermi level less than 0.47 eV above the valence-band top its energy is below zero, so it would form until it had pushed the Fermi level back."], "on_the_method": {"known_error": "Twenty donors' levels were 0.15 eV from measured ones on average, but the seven deeper than 0.1 eV were 0.4 off and the worst 1.4; formation energies were 0.5 eV off for Schottky and Frenkel pairs, nearly all in halides, and a like calculation of neutral oxygen vacancies was 0.8 eV off."}}, "run_times": {"this_property": ["Our DFT code, r²SCAN single point, 2 runs (12 atoms): 9 s (3×3×3 k-mesh) and 48 s (5×5×5 k-mesh) on 4 vCPUs.", "Our DFT code, r²SCAN single point with band energies (12 atoms, 4×4×4 k-mesh, bands at 94 k-points): 43 s on 4 vCPUs (Intel Xeon 6975P-C).", "Our DFT code, r²SCAN single point with band energies (12 atoms, 4×4×4 k-mesh, bands at 5 k-points): 3 s on one H100 GPU.", "Our DFT code, HSE06 single point (12 atoms, 36 k-points): 3.5 min on 16 vCPUs (Intel Xeon).", "Our DFT code, r²SCAN single point with band energies (12 atoms, 4×4×4 k-mesh, bands at 4 k-points): 14 s on 4 vCPUs (AMD EPYC 9R45).", "Our DFT code, r²SCAN DFPT Γ-point phonons, permittivity and Born charges with their ground state (12 atoms, 4×4×4 k-mesh, further k-points of its own for the field's response): 18 min on 4 vCPUs (Intel Xeon 6975P-C).", "pydefect, finite-size charge corrections, 10 runs: 2 s each on 4 vCPUs (AMD EPYC), summing to 20 s.", "Its runs, timed or not, include those on the perfect crystal, and any on an element, but not those behind its hull of competing phases."]}}